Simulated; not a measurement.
{"formula": "BaAgAsS3", "space_group": "C2/m", "property": "electronic permittivity and Born charges", "method": {"name": "HSE06 perturbation theory, with the ions held, on the structure from r²SCAN+rVV10", "program": "dft", "known_error": "In our tests of HSE06 on 19 crystals without moments, the electronic permittivity was typically 2% from the measured one, and at worst 35% too low."}, "notes": ["The indices and the reflectance, at normal incidence, hold well below the gap and above the vibrations, and the polarisability is by Clausius and Mossotti's relation. A single permittivity is a mean over directions, and the single index and the reflectance follow from the mean electronic permittivity. The principal indices are listed lowest first, and the birefringence is their spread.", "Tensors have x along a and y in the plane of a and b, and a Born tensor is that of the atom at its site's listed position, with a row for each direction of the field. An element's sites are numbered in the structure's order.", "The structure's stability wasn't tested in HSE06.", "The remaining notes are on the crystal's structure and ground state.", "r²SCAN+rVV10 puts Cu's and Ag's filled d levels too high, so such a compound's gap is typically 0.6 to 1.1 eV too narrow, and can close."], "caution": "Some of these results are doubtful; see the notes after them.", "values": {"electronic_permittivity": 5.99, "refractive_index": 2.45, "principal_refractive_indices": [2.369, 2.417, 2.553], "birefringence": 0.184, "reflectance_below_the_gap": 0.176, "electronic_polarisability_Å3_per_formula_unit": 22.3, "electronic_permittivity_tensor": [[6.05, 0, 0.45], [0, 5.84, 0], [0.45, 0, 6.08]], "born_charges_e": [{"site": "Ag", "mean": 1.13, "tensor": [[1.54, 0, 0.07], [0, 0.94, 0], [0.15, 0, 0.91]]}, {"site": "Ba", "mean": 2.98, "tensor": [[3.16, 0, 0.23], [0, 2.89, 0], [-0.12, 0, 2.91]]}, {"site": "As", "mean": 1.85, "tensor": [[1.35, 0, 1.68], [0, 1.91, 0], [0.73, 0, 2.29]]}, {"site": "S1", "mean": -1.93, "tensor": [[-1.71, 0, -1.45], [0, -0.97, 0], [-0.34, 0, -3.12]]}, {"site": "S2", "mean": -2.02, "tensor": [[-2.17, 0.31, -0.26], [0.61, -2.39, 0.09], [-0.21, 0.21, -1.5]]}]}, "structure": {"cell": {"a": 10.312, "b": 7.366, "c": 8.525, "beta": 112.69}, "sites": [["Ag", "4g", 0, 0.1975, 0], ["Ba", "4i", 0.2067, 0, 0.6695], ["As", "4i", 0.404, 0, 0.3109], ["S", "4i", 0.242, 0, 0.0547], ["S", "8j", 0.0412, 0.2549, 0.303]], "relaxed_in": "r²SCAN+rVV10", "starting_structure": "a calculated one from the Alexandria database"}, "ground_state": {"method": "r²SCAN+rVV10", "program": "dft", "energy_above_hull_meV_per_atom": 61, "magnetic_order": "none"}, "notes_on_the_results": {"notes": ["Those differ slightly, which adds to the error of any difference between the runs, and can by itself fail a check.", "The field's k-mesh was a little too coarse. So HSE06's response is corrected by two thirds of the change that r²SCAN shows from that mesh to a converged one, since HSE06's electronic permittivity changed by about that share in our tests. Uncorrected, the mean electronic permittivity is 5.89.", "Where the gap without exact exchange is narrow or closed, as it is here, HSE06's electronic permittivity can be far off."]}, "run_times": {"this_property": ["HSE06 single point (12 atoms, 30 k-points): 17 s on 16 vCPUs (Intel Xeon).", "HSE06 DFPT permittivity and Born charges with their ground state (12 atoms, 30 k-points): 17 min on 32 vCPUs (Intel Xeon).", "r²SCAN DFPT permittivity and Born charges with their ground state (12 atoms, 30 k-points): 87 s on 16 vCPUs (Intel Xeon).", "r²SCAN DFPT permittivity and Born charges with their ground state (12 atoms, 75 k-points, further k-points of its own for the field's response): 53 s on 16 vCPUs (Intel Xeon).", "Together these used 9.9 vCPU-hours."]}}